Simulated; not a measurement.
{"series": "Exchange of Br in MBr5 with NH3, in the gas", "what_changes": "the central atom, M", "about": "These values are gathered from the members' own records, and the series may have further members that aren't given here. A pair of members is compared in the methods that have both. The methods disagree on it if two put it in opposite orders, each by more than any stated margin, and it's otherwise too close to tell if one is within that margin. Signs are counted likewise. A percentage is null where the mean size is within the margin. Agreement between methods doesn't show that they're right.", "quantities": [{"quantity": "the reaction's enthalpy at 298 K, in kJ/mol", "methods_and_checks": ["Single points, in Gaussian bases, on PBE0-D3(BJ) structures, with shared vibrational and spin–orbit terms. CCSD(T) is in a triple-zeta basis, with MP2's correction to quadruple zeta. A member may never have been made. The check that follows covers only the members that are marked as within it. On 30 measured exchange enthalpies (nearly all the mean, per ligand, of replacing all of a centre's halides, methyls or hydrides with HF or water), ωB97M-V is off by a mean of 5 kJ/mol (11%), and passes the marks that were set beforehand."], "members": [{"member": "NbBr5", "ωB97M-V": 16.7, "PBE0-D3(BJ)": 29.6, "r²SCAN-D4": 29.7, "ωB97M(2)": 27.1, "CCSD(T)": 20.4}, {"member": "TaBr5", "ωB97M-V": 10.2, "PBE0-D3(BJ)": 21.5, "r²SCAN-D4": 19.4, "ωB97M(2)": 19.1, "CCSD(T)": 14.7}, {"member": "MoBr5", "ωB97M-V": -7.1, "PBE0-D3(BJ)": 1.4, "r²SCAN-D4": -0.8, "ωB97M(2)": 5.9, "CCSD(T)": -3.4}, {"member": "WBr5", "note": "WBr5 has a degenerate ground state, whose spin–orbit lowering (about 14 kJ/mol to first order) is treated only roughly, and may be missed in part or wholly. Every method shares that error.", "ωB97M-V": -14.5, "PBE0-D3(BJ)": -5.5, "r²SCAN-D4": -7.3, "ωB97M(2)": -4.6, "CCSD(T)": -10.7}], "agreement": {"margin": 4.0, "all methods": {"on_each_member's_sign": {"agree": 3, "disagree": 1}, "on_each_pair's_order": {"agree": 6, "disagree": 0}}, "PBE0-D3(BJ) against ωB97M-V": {"on_each_member's_sign": {"agree": 3, "disagree": 0, "too_close_to_tell": 1}, "on_each_pair's_order": {"agree": 6, "disagree": 0}, "mean_difference": 10.4, "mean_absolute_difference_as_percent_of_the_mean_size": 86.0, "mean_absolute_difference_in_changes_between_members_as_percent_of_their_mean_size": 14.0}, "r²SCAN-D4 against ωB97M-V": {"on_each_member's_sign": {"agree": 3, "disagree": 0, "too_close_to_tell": 1}, "on_each_pair's_order": {"agree": 6, "disagree": 0}, "mean_difference": 8.93, "mean_absolute_difference_as_percent_of_the_mean_size": 73.6, "mean_absolute_difference_in_changes_between_members_as_percent_of_their_mean_size": 19.9}, "ωB97M(2) against ωB97M-V": {"on_each_member's_sign": {"agree": 3, "disagree": 1}, "on_each_pair's_order": {"agree": 6, "disagree": 0}, "mean_difference": 10.6, "mean_absolute_difference_as_percent_of_the_mean_size": 87.0, "mean_absolute_difference_in_changes_between_members_as_percent_of_their_mean_size": 11.5}, "CCSD(T) against ωB97M-V": {"on_each_member's_sign": {"agree": 3, "disagree": 0, "too_close_to_tell": 1}, "on_each_pair's_order": {"agree": 6, "disagree": 0}, "mean_difference": 3.92, "mean_absolute_difference_as_percent_of_the_mean_size": 32.4, "mean_absolute_difference_in_changes_between_members_as_percent_of_their_mean_size": 2.3}}}, {"quantity": "the saddle point's enthalpy over the separate reactants at 298 K, in kJ/mol", "methods_and_checks": ["Single points, in Gaussian bases, on PBE0-D3(BJ) structures, with shared vibrational and spin–orbit terms. CCSD(T) is in a triple-zeta basis, with MP2's correction to quadruple zeta. A member may never have been made. The check that follows covers only the members that are marked as within it. A check on 9 measured activation energies (of β-hydride elimination from alkyls of B, Al and Ga, and of the decay of SiH4, Si2H6 and GeH4) missed its marks, as only 5 gave a saddle in PBE0. With ωB97M-V added for such saddles, 9 of the same cases give one, and ωB97M-V is off by a mean of 10 kJ/mol (6.3%), and most on Si2H6, whose saddle lies under its products. Its changes between like molecules are 83% off, and too few are clear for a verdict. Any complex of the two reactants isn't calculated here. Where a Lewis acid meets a base such as NH3 or H2O, the barrier from their complex can be higher by 100 kJ/mol or more."], "members": [{"member": "NbBr5", "ωB97M-V": 35.2, "PBE0-D3(BJ)": 30.2, "r²SCAN-D4": 27.7, "ωB97M(2)": 40.3, "CCSD(T)": 33.4}, {"member": "TaBr5", "ωB97M-V": 27.4, "PBE0-D3(BJ)": 24.4, "r²SCAN-D4": 21.5, "ωB97M(2)": 31.2, "CCSD(T)": 27.0}, {"member": "MoBr5", "ωB97M-V": 35.8, "PBE0-D3(BJ)": 23.3, "r²SCAN-D4": 19.2, "ωB97M(2)": 42.4, "CCSD(T)": 36.1}, {"member": "WBr5", "note": "WBr5 has a degenerate ground state, whose spin–orbit lowering (about 14 kJ/mol to first order) is treated only roughly, and may be missed in part or wholly. Every method shares that error.", "ωB97M-V": 27.6, "PBE0-D3(BJ)": 19.1, "r²SCAN-D4": 15.6, "ωB97M(2)": 31.5, "CCSD(T)": 27.6}], "agreement": {"margin": 4.0, "all methods": {"on_each_member's_sign": {"agree": 4, "disagree": 0}, "on_each_pair's_order": {"agree": 2, "disagree": 0, "too_close_to_tell": 4}}, "PBE0-D3(BJ) against ωB97M-V": {"on_each_member's_sign": {"agree": 4, "disagree": 0}, "on_each_pair's_order": {"agree": 3, "disagree": 0, "too_close_to_tell": 3}, "mean_difference": -7.25, "mean_absolute_difference_as_percent_of_the_mean_size": 23.0, "mean_absolute_difference_in_changes_between_members_as_percent_of_their_mean_size": 97.6}, "r²SCAN-D4 against ωB97M-V": {"on_each_member's_sign": {"agree": 4, "disagree": 0}, "on_each_pair's_order": {"agree": 2, "disagree": 0, "too_close_to_tell": 4}, "mean_difference": -10.5, "mean_absolute_difference_as_percent_of_the_mean_size": 33.3, "mean_absolute_difference_in_changes_between_members_as_percent_of_their_mean_size": 111.6}, "ωB97M(2) against ωB97M-V": {"on_each_member's_sign": {"agree": 4, "disagree": 0}, "on_each_pair's_order": {"agree": 4, "disagree": 0, "too_close_to_tell": 2}, "mean_difference": 4.85, "mean_absolute_difference_as_percent_of_the_mean_size": 15.4, "mean_absolute_difference_in_changes_between_members_as_percent_of_their_mean_size": 29.3}, "CCSD(T) against ωB97M-V": {"on_each_member's_sign": {"agree": 4, "disagree": 0}, "on_each_pair's_order": {"agree": 4, "disagree": 0, "too_close_to_tell": 2}, "mean_difference": -0.475, "mean_absolute_difference_as_percent_of_the_mean_size": 2.0, "mean_absolute_difference_in_changes_between_members_as_percent_of_their_mean_size": 20.4}}}]}